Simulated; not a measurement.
{"formula": "K2GeBr2Cl2", "space_group": "I4/mmm", "property": "effective masses", "method": {"name": "r²SCAN+rVV10 without spin–orbit coupling or phonons, as the bare bands' conductivity masses, averaged over each edge's carriers at 300 K", "program": "The DFT code and BoltzTraP2 26.3.1", "known_error": "In our tests against HSE06 with spin–orbit coupling, r²SCAN's mean masses were 8% off for the electrons of 12 semiconductors and 13% off for the holes of nine, which were mostly too light."}, "notes": ["A carrier's mass is the harmonic mean over directions.", "The distance to the next band is the least at one k-point, among the states within 0.1 eV of the edge.", "Values are capped at 50 mₑ. A heavier mass is only rough, and the interpolation's noise can make it far too light.", "Coordinates of k are in the reciprocal axes of the conventional cell.", "The remaining notes are on the crystal's structure and ground state.", "The gap of a halide in r²SCAN+rVV10 is typically 25 to 35% too narrow, by our tests."], "values": {"electron_mass_mₑ": 0.31, "electron_masses_by_direction_mₑ": {"in the ab plane": 0.21, "along c": 6.5}, "electron_density_of_states_mass_mₑ": 0.89, "effective_density_of_conduction_states_at_300_K_per_cm3": 2.1e+19, "conduction_bottom_at": "zone-boundary point k = (0.5, 0.5, 0)", "distance_to_the_next_conduction_band_eV": 0.0, "hole_mass_mₑ": 0.19, "hole_masses_by_direction_mₑ": {"in the ab plane": 0.12, "along c": "over 50"}, "hole_density_of_states_mass_mₑ": 0.72, "effective_density_of_valence_states_at_300_K_per_cm3": 1.5e+19, "valence_top_at": "zone-boundary point k = (0.5, 0.5, 0)", "distance_to_the_next_valence_band_eV": 2.14}, "structure": {"cell": {"a": 5.121, "c": 16.476}, "sites": [["K", "4e", 0, 0, 0.3647], ["Ge", "2a", 0, 0, 0], ["Br", "4e", 0, 0, 0.1688], ["Cl", "4c", 0, 0.5, 0]], "relaxed_in": "r²SCAN+rVV10", "starting_structure": "a calculated one from the Open Quantum Materials Database"}, "ground_state": {"method": "r²SCAN+rVV10", "program": "dft", "energy_above_hull_meV_per_atom": 40, "magnetic_order": "none"}, "notes_on_the_results": {"notes": ["Holes, whose edge lies at the zone-boundary point k = (0.5, 0.5, 0): 0.12 mₑ in the ab plane and 3700 along c, with a harmonic mean of 0.19. Their density-of-states mass, with all bands and valleys, is 0.72 mₑ. At the edge's own wavevector, the next band lies 2.24 eV lower. Among the states within 0.1 eV of the edge, that vertical distance falls to about 2.14 eV."]}, "run_times": {"this_property": ["r²SCAN+rVV10 single point with band energies, 3 runs (7 atoms, 75 k-points): from 5 s (bands at 1 k-point) to 17 s (bands at 95 k-points) on 4 vCPUs (Intel Xeon), summing to 30 s.", "r²SCAN+rVV10 single point with band energies, 4 runs (7 atoms, 75 k-points): from 5 s (bands at 210 k-points) to 7 s (bands at 320 k-points) on 16 vCPUs (Intel Xeon), summing to 26 s.", "BoltzTraP2, band interpolation and Boltzmann transport (7 atoms, 3 bands, 566 irreducible k-points): 12 s on 4 vCPUs (Intel Xeon).", "Together these used 9.7 vCPU-minutes."]}}